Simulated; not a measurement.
{"formula": "CeCu2Sn2", "space_group": "P4/nmm", "property": "magnetic ground state among collinear orders", "method": {"name": "r²SCAN", "program": "dft", "known_error": "On compounds of Ce, Yb and the actinides in our tests, it told rightly whether a magnet has a net moment or is an antiferromagnet in 29 of 41, and gave moments to 30 of 43 that have no magnetic order."}, "notes": ["The moments are spins alone, and a site's is that within a sphere whose radius is about 0.4 of its atom's shortest bond.", "The values with spin–orbit coupling rest on a further run, with no atom moved and the spins started along c. All the others leave it out. A small change in Ce's spin doesn't show that the coupling matters little.", "r²SCAN leaves the 4f electron of trivalent Ce at the Fermi level, which can make an insulator a metal. A partly filled 4f shell has several states in r²SCAN, and a calculation can end in one that is up to 0.1 eV per atom above the lowest.", "r²SCAN can give a metal moments that are too large, or that the real one lacks, and can choose the wrong order.", "The moment on Ce is the spin alone, without the orbital moment, which opposes the spin and is usually larger."], "caution": "Some of these results are doubtful; see the notes after them.", "structure": {"origin_choice": 2, "cell": {"a": 4.487, "c": 10.491}, "sites": [["Ce", "2c", 0.25, 0.25, 0.2391], ["Cu", "2a", 0.75, 0.25, 0], ["Cu", "2c", 0.25, 0.25, 0.6335], ["Sn", "2b", 0.75, 0.25, 0.5], ["Sn", "2c", 0.25, 0.25, 0.8744]], "relaxed_in": "r²SCAN", "starting_structure": "a calculated one from the Materials Project"}, "values": {"magnetic_order": "antiferromagnetic", "kind_of_order_is_decided_in_this_method": true, "net_moment_μB_per_formula_unit": 0.0, "site_moments_μB": {"Ce": [1.03, -1.03]}, "with_spin_orbit": {"sizes_of_spin_moments_μB": {"Ce": 1.03}}, "without_it_on_the_same_k_points": {"sizes_of_spin_moments_μB": {"Ce": 1.03}}, "list_of_orders": [{"order": "the ground state's order (spins opposed in all of the Ce–Ce pairs at 4.49 Å, half at 5.94 Å, half at 6.33 Å and none at 6.35 Å)", "energy_meV_per_magnetic_atom": -6.9}, {"order": "spins opposed in half of the Ce–Ce pairs at 4.49 Å, half at 5.94 Å, half at 6.33 Å and all at 6.35 Å", "energy_meV_per_magnetic_atom": -4.7}, {"order": "spins opposed in none of the Ce–Ce pairs at 4.49 Å, all at 5.94 Å, all at 6.33 Å and none at 6.35 Å", "energy_meV_per_magnetic_atom": -3.6}, {"order": "spins opposed in none of the Ce–Ce pairs at 4.49 Å, none at 5.94 Å, all at 6.33 Å and none at 6.35 Å", "energy_meV_per_magnetic_atom": -1.2}, {"order": "parallel spins", "energy_meV_per_magnetic_atom": 0}]}, "ground_state": {"method": "r²SCAN", "program": "dft", "energy_above_hull_meV_per_atom": 0}, "notes_on_the_results": {"notes": ["By their coarse meshes of k-points, the list's energies can be several meV off.", "Learned potentials relaxed some other structures of this formula and put them higher, and DFT didn't calculate them, so one may still be lower.", "Spins are opposed in all of the Ce–Ce pairs at 4.49 Å and in half at 5.94 Å. The spins form alternating (110) layers, 3.2 Å apart.", "This is the lowest state found from seven collinear starts. The list's distances and energies, per Ce, are from rougher runs with fewer k-points, on the structure relaxed from parallel spins. With the full k-points, and relaxed only where that promised a gain, this state lies 4.8 meV per Ce below parallel spins. Relaxing this order promised next to no gain, so its structure is the one to which the parallel start relaxed. The list leaves out further states, from +0.4 up."]}}